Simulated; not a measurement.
{"film": "amorphous In–Ga–Zn oxide (In:Ga:Zn = 1:3:6)", "defect": "a doubly ionised oxygen vacancy", "series": "Oxygen vacancies in whole cells of amorphous In–Ga–Zn oxides, from film to film", "method": "Plane-wave PAW DFT in our DFT code, at the one k-point (¼, ¼, ¼) and at the film's own fixed lattice. r²SCAN found the structures, with the middle of a smooth cutoff at 330 eV in the searches and then at 540 eV. HSE06, DD-PBE0 and HISS are single points at those structures, at 510 eV. DD-PBE0 has 1/ε∞ = 0.288 of exact exchange, by the film's calculated ε∞, and HISS is a double range-separated hybrid. An even number of electrons was relaxed without spin, and then tested for a lower magnetic state in r²SCAN, but not in the hybrids. \"HSE06, relaxed\" has each structure converged again in HSE06. The search alone was at the k-point (½, ½, ½). A site is named by the metals about its O in the perfect film. A vacancy's site is the O's place that is left over when all O are matched to those by the least movement. The vacancy was relaxed at every O, and again with each near O halfway into it. Further starts came from a learned potential, which relaxed nine hard shakes at every O, and annealed the 16 lowest sites for 16 ps at up to 900 K. The neutral vacancy was relaxed at every O and about the lowest ionised forms, with metals drawn together, but had no anneal of its own, which may raise the level. A neutral form counts only if it keeps its electrons, though one that gives them to the conduction band may lie lower. A minimum or a hop wasn't kept if its atoms that move over 0.5 Å (16 or more, for a neutral form) form a chain across the cell, and so join their own images. A glass can relax for good when it's disturbed. So at low or limiting minima the defect was undone and the film relaxed, and any gain of over 0.05 eV was added back there, and at each minimum that is nearer to that film than to the first. That test can miss a gain, so a low site may still owe some of its depth to one. It can also find a gain that a form hadn't taken, which puts that form too high. A vacancy's O was put back in its own place and in other holes, 24 of them for the lowest sites. A minimum's chain across the cell was counted from the first film. But once the search had ended, up to two refused minima of charge +2 were tested further, if they lay over 0.05 eV under the lowest and had no chain as counted from a film that had relaxed for good. Each was kept if it stayed that low after more tests for a gain, and also after allowing for its change against plain vacancies in a cell four times as large. A gain that those tests found was also added back at any kept minimum that is nearer to its film than to every earlier one. The table's energies are r²SCAN single points at 540 eV on the search's structures. An O's lowest minimum may also be one that the search for hops came upon, and the low sites were searched hardest. The cell's lowest were relaxed again at 540 eV. A linear fit of ours, of the hybrids' energies to interatomic distances, then picked any further minima of charge +2 that a hybrid might put under the lowest, and up to three of those were converged too. One was passed over if it lay in another relaxed film, or if its own or a neighbour's undoing showed a gain in r²SCAN, or by that fit one of over half its depth in a hybrid. No value is the fit's. A formation energy has the Fermi level at the same method's conduction edge, with the atoms at rest, counts O from ½O₂ and H from ½H₂, and has Kumagai and Oba's correction for a charge's images, as the mean over the cell's converged structures at that charge. The level is the Fermi level at which the lowest forms that were found at the two charges tie, wherever they lie in the cell. It's counted from that edge, so one in the gap is negative. Lengths, charges and harmonic wavenumbers are r²SCAN's. In, Ga and Zn count as bonded to O within 2.65, 2.35 and 2.5 Å, and to H within 2.45, 2.2 and 2.25. A bond to O is broken or made if it passes that by 0.15 Å on both sides.", "film's_making": "The film is modelled by 8 cubic, periodic and stoichiometric cells of 154 atoms, with no surface and no hydrogen of their own. A learned potential cooled each from a melt, at 10 K/ps from 1,900 to 700 K, at no pressure. r²SCAN relaxed the cells to zero pressure, though a cube keeps a shear stress of about 1 GPa, and aged them: it put a vacancy (neutral, and +2) or a proton at each O, or a hydride beside each metal atom, relaxed, undid that and relaxed again, and kept any form that was over 0.04 eV lower with no O–O or metal–metal bond. A wider search can still find lower ones. A sputtered or ALD film isn't made so, and its structure may differ.", "known_errors": "In six cells of different compositions, r²SCAN's search for the ionised vacancy went on with more starts at every O, about 65% more hops and a longer anneal at 1,000 K, which lowered the lowest site in two, by 0.05 and 0.15 eV (2 and 10% of the long-range barrier). None of those cells was of lowered density. A minimum that is nearer to several relaxed films than to the first takes the greatest of their gains, which may be too much. At the search's own sites every method takes r²SCAN's gain, which the lowest has in about a third of the cells. Some of a site's depth in a hybrid may be a gain of the film's that r²SCAN lacks. The remaining tests were of defects at single sites in such films. Forms in five compositions were relaxed again in cells eight times as large, in r²SCAN at the lower cutoff and with no new search. Some bare vacancies then gave their electrons to the band, and fell by 0.4 to 1.5 eV (30% of r²SCAN's gap or more), so the small cell can hold forms that a film wouldn't. They were all three neutral ones whose filled level lay within 0.3 eV of the conduction edge, three of 13 from there to 0.7, and seven of nine at +1 within 0.6, but none of 13 deeper forms. With electrons kept at the defect, 39 levels moved by 0.05 eV (root mean square; 4% of that gap), and 81 formation energies by 0.06, but 20 others, in which more than five atoms move over 0.5 Å, by 0.18 (15%). At the same structures, 16 r²SCAN levels differed in VASP by 0.04 eV, and 40 formation energies by 0.07 (root mean squares; 3 and 5% of the gap). From each method's conduction edge, 29 levels lay on average 0.57 eV higher in r²SCAN than in the RPA with G₀W₀'s edge, and 0.40 higher in HSE06 (19 and 14% of G₀W₀'s gap). DD-PBE0's and HISS's differed from the RPA's by 2 and 5% of it (root mean squares), though their gaps are 17% wider.", "lab_check": "We found no measured thermodynamic level or formation energy of this defect in an amorphous film, so those and their trends with composition are unchecked. In crystalline ZnO, each method makes the vacancy deep, with no stable +1 charge, as is observed. Its filled level's depth there was 32% (1.0 eV) less than its absorption peak's energy in HSE06, which misses our bar of 0.8 eV, and 9 to 11% less in DD-PBE0 and HISS. With no bar set, 53 neutral vacancies' filled levels in amorphous InGaZnO₄ were compared with the mean optical depths of states in two sorts of transistor, which were put down to vacancies only by comparison with DFT. On average HSE06's were 17 and 31% too shallow, DD-PBE0's 36 and 13% too deep, and HISS's within 15%. HSE06's gap of amorphous InGaZnO₄ is 21% under measured ones, and DD-PBE0's and HISS's are 8 to 9% over.", "cell": {"name": "cell 5", "atoms": "In7 Ga21 Zn42 O84", "side_Å": 12.36, "film's_density_g/cm³": 5.44, "defects_per_cm³": "5e+20"}, "table_in_r²SCAN": {"columns": "the O that was taken out and its metals; after a plain relaxation, the O whose place is vacant, the furthest move of an atom in Å and the energy; and the energy of the lowest minimum that was found with the first O's place vacant. Energies are in eV, over the table's lowest.", "rows": ["70 GaZn3 70 0.9 1.12 1.12", "71 Zn4 71 1.1 0.13 0.13", "72 InGaZn2 72 0.8 1.22 0.62", "73 GaZn2 73 0.9 1.65 1.65", "74 Zn4 74 0.9 2.20 1.90", "75 GaZn3 75 1.3 2.40 2.40", "76 Ga2Zn 76 1.4 1.62 1.62", "77 Ga2Zn2 77 1.0 2.23 2.23", "78 InGaZn2 100 2.3 0.68 none", "79 InZn3 79 0.8 1.39 1.15", "80 Ga3Zn 100 2.2 0.57 none", "81 InGaZn 81 1.3 1.64 1.14", "82 InGaZn2 82 0.8 0.78 0.78", "83 GaZn2 83 0.6 1.98 1.65", "84 GaZn3 84 0.9 1.96 1.83", "85 GaZn3 82 2.6 0.78 1.93", "86 InGaZn 86 0.9 2.50 1.24", "87 Ga2Zn2 104 1.8 3.24 4.08", "88 Ga2Zn 88 0.8 2.86 2.86", "89 InGaZn2 89 0.6 1.73 1.73", "90 InZn3 90 0.8 0.78 0.53", "91 InGaZn2 91 1.4 0.91 0.91", "92 GaZn2 92 0.7 1.50 1.50", "93 InGaZn2 93 0.8 1.58 1.38", "94 Ga2Zn 94 1.0 1.03 0.19", "95 Ga2Zn 95 1.0 2.46 2.46", "96 InGaZn 96 1.3 2.23 2.23", "97 InZn3 97 0.9 2.05 2.05", "98 InGa2 98 0.6 3.14 3.14", "99 InGa2Zn 99 0.8 1.91 1.87", "100 GaZn3 100 1.2 0.57 0.51", "101 Zn4 101 1.7 2.32 2.32", "102 Zn4 102 0.5 1.86 1.84", "103 InGaZn2 72 2.3 0.70 1.58", "104 GaZn3 104 0.7 3.11 1.80", "105 Zn4 105 0.8 0.89 0.55", "106 GaZn3 106 0.8 2.03 1.48", "107 Ga2Zn 107 1.3 1.27 1.08", "108 InGaZn 72 2.2 1.14 1.18", "109 GaZn3 109 1.2 1.68 1.01", "110 InGaZn 110 0.6 2.47 2.35", "111 In2Zn2 111 1.5 1.37 1.35", "112 Ga2Zn 112 1.4 3.20 3.07", "113 InZn3 113 0.8 1.02 0.00", "114 Zn4 114 1.3 1.90 1.78", "115 Ga2Zn 115 1.5 1.07 1.07", "116 InGaZn2 116 1.0 1.85 1.77", "117 Ga2Zn2 117 0.9 2.51 2.12", "118 GaZn2 118 1.3 2.57 2.17", "119 GaZn3 119 1.5 1.94 1.84", "120 InGaZn2 120 0.7 3.08 3.08", "121 InZn2 121 0.8 1.57 1.57", "122 InGa2Zn 122 1.1 1.67 1.54", "123 GaZn3 123 0.5 3.64 3.42", "124 Ga2Zn 124 0.9 1.69 1.27", "125 Ga2Zn 125 1.1 1.17 0.60", "126 In2Ga 126 0.8 2.01 2.01", "127 GaZn3 127 0.8 1.64 1.64", "128 GaZn3 128 1.0 2.08 2.08", "129 Zn4 129 1.2 1.41 1.34", "130 InZn3 130 0.5 1.70 1.70", "131 Ga2Zn 131 1.2 2.79 2.79", "132 InGaZn2 82 2.5 0.78 none", "133 InZn3 133 1.1 1.91 1.91", "134 GaZn2 134 0.9 2.45 2.17", "135 InGaZn2 135 0.5 1.48 1.23", "136 InZn4 113 2.5 1.02 1.42", "137 GaZn3 137 1.6 1.95 1.95", "138 Ga3 138 0.9 2.20 2.20", "139 InGa2Zn 139 0.4 1.16 1.00", "140 Ga2Zn 140 1.4 2.16 2.16", "141 GaZn2 141 1.2 0.99 0.74", "142 Ga2Zn 142 1.1 2.54 2.54", "143 In2Zn2 143 1.0 0.97 0.97", "144 InZn3 111 1.6 1.37 1.51", "145 Ga2Zn 145 1.5 0.84 0.55", "146 InZn3 146 1.1 0.84 0.84", "147 Zn4 147 0.6 1.04 0.48", "148 Ga2Zn 148 0.8 2.32 2.32", "149 GaZn3 149 1.0 1.67 0.96", "150 InGa2 150 1.2 2.15 2.13", "151 In2Zn2 151 0.7 1.72 1.72", "152 Ga2Zn 152 1.2 1.63 1.63", "153 GaZn2 72 1.5 1.35 2.28"], "after_a_plain_relaxation": {"mean_eV": 1.72, "standard_deviation_eV": 0.72, "mean_by_metals_eV": {"InGaZn2": "1.34 at 11 sites", "In2Zn2": "1.36 at 3 sites", "InZn3": "1.38 at 8 sites", "Zn4": "1.47 at 8 sites", "InGa2Zn": "1.58 at 3 sites", "GaZn2": "1.78 at 7 sites", "GaZn3": "1.90 at 14 sites", "Ga2Zn": "1.91 at 15 sites", "InGaZn": "2.00 at 5 sites", "Ga2Zn2": "2.66 at 3 sites"}}}, "cell's_gap_eV": {"r²SCAN": 1.35, "HSE06": 2.53, "DD-PBE0": 3.6, "HISS": 3.42, "HSE06, relaxed": 2.58}, "lowest_at_charge_+2": [{"site": "O 113 (InZn3)", "its_metals_in_the_perfect_film_(and_how_many_O_each_has)": "Zn at 1.98 Å (4 O), Zn at 2.00 Å (4 O), In at 2.05 Å (6 O), Zn at 2.14 Å (5 O)", "film's_change": {"furthest_move": "O by 1.45 Å", "move_over_0.5_Å": "4 O and 5 Zn", "bonds_broken": "4 Zn–O", "bonds_made": "1 In–O and 4 Zn–O"}, "atoms_within_3.5_Å_xyz": "O -0.85 0.85 0.96; In -0.91 1.11 -1.26; O 1.01 1.92 -1.04; Zn -0.96 -0.79 2.07; O -1.07 -0.99 -1.98; Zn 0.53 -1.96 -1.49; Zn 2.43 0.74 -0.34; O 2.23 -0.86 -1.45; Zn 0.48 1.78 2.34; O 2.40 0.80 1.60; Zn -2.65 -1.21 -0.82; O 0.30 -3.05 0.08; O -2.32 -1.78 1.11; O 0.80 -1.41 2.78; O -3.15 0.72 -0.74; Zn -2.77 1.49 1.12", "formation_energy_eV": {"r²SCAN": 2.25, "HSE06": 2.56, "DD-PBE0": 3.51, "HISS": 3.54, "HSE06, relaxed": 2.6}}, {"site": "O 71 (Zn4)", "its_metals_in_the_perfect_film_(and_how_many_O_each_has)": "Zn at 1.96 Å (4 O), Zn at 1.96 Å (4 O), Zn at 2.02 Å (4 O), Zn at 2.04 Å (5 O)", "film's_change": {"furthest_move": "O by 1.12 Å", "move_over_0.5_Å": "5 O and 3 Zn", "bonds_broken": "3 Zn–O", "bonds_made": "3 Zn–O"}, "atoms_within_3.5_Å_xyz": "O 0.39 1.63 -0.43; Zn -1.45 0.67 -1.08; Zn 0.48 -1.95 -0.28; Zn 2.02 0.60 0.13; O 1.16 -0.93 -1.85; O -2.57 -0.60 -0.14; O 1.80 -0.21 1.95; O -0.28 -2.07 1.65; Zn -2.23 -1.10 1.71; Ga 0.10 3.01 0.87; O -0.95 -2.95 -1.11; In 0.22 0.58 3.26; O -1.70 -0.33 -2.88; O -0.56 2.32 2.43; O 2.23 -2.55 0.54; Ga 1.43 -1.99 2.43; Zn 0.93 2.51 -2.23", "formation_energy_eV": {"r²SCAN": 2.38, "HSE06": 2.71, "DD-PBE0": 3.66, "HISS": 3.73, "HSE06, relaxed": 2.75}}, {"site": "O 94 (Ga2Zn)", "its_metals_in_the_perfect_film_(and_how_many_O_each_has)": "Ga at 1.85 Å (5 O), Zn at 1.93 Å (4 O), Ga at 1.96 Å (5 O)", "film's_change": {"furthest_move": "Zn by 1.54 Å", "move_over_0.5_Å": "4 Zn, 4 O and 2 Ga", "bonds_broken": "3 Ga–O and 3 Zn–O", "bonds_made": "1 Ga–O and 4 Zn–O"}, "atoms_within_3.5_Å_xyz": "O 0.44 -0.64 -1.43; Ga -0.60 -1.81 -0.59; O 1.07 -0.34 1.70; Zn 1.85 0.57 -0.64; Ga -0.71 -0.17 2.06; O -1.70 -1.32 0.92; O -1.09 1.64 1.79; Ga 1.90 -1.86 1.00; O -2.17 1.32 -1.29; O 0.53 -2.88 0.39; Zn 0.60 2.65 1.44; O 1.96 2.40 0.08; O 3.07 -0.90 -0.10; Zn -2.57 1.93 0.54; Zn 0.71 -0.04 -3.24; O 2.05 1.24 -2.51", "formation_energy_eV": {"r²SCAN": 2.45, "HSE06": 2.66, "DD-PBE0": 3.53, "HISS": 3.32, "HSE06, relaxed": 2.7}}], "lowest_at_charge_0,_from_202_starts": [{"site": "O 108 (InGaZn)", "trapped_electrons": {"of_the_highest_filled_level": "In with 3 O has 21% (and gains 0.79 e), Zn with 3 O has 16% (and gains 0.36 e)", "closest_of_those_metals": "In–Zn at 2.57 Å, against 3.63 in the perfect film"}, "film's_change": {"furthest_move": "Ga by 0.94 Å", "move_over_0.5_Å": "1 Ga, 1 Zn and 1 In", "bonds_broken": "1 In–O and 1 Zn–O", "bonds_made": "1 Ga–O"}, "atoms_within_3.5_Å_xyz": "Zn 1.18 -0.39 -0.82; In 0.22 -0.30 1.56; O 0.07 -1.50 -1.96; O -0.78 1.55 1.89; Zn -0.86 -2.49 -0.65; Ga -0.75 2.65 0.39; O -1.81 1.92 -0.91; O 1.29 0.99 -2.29; Zn -2.97 0.27 -0.68; O -2.63 -1.68 -0.63; In -0.42 0.06 -3.22; O 3.06 -0.95 -0.86; O 1.69 1.02 2.68; O -0.55 -3.09 1.27; O 0.67 3.41 -0.36", "formation_energy_eV": {"r²SCAN": 2.83, "HSE06": 2.5, "DD-PBE0": 2.52, "HISS": 2.62, "HSE06, relaxed": 2.5}}, {"site": "O 90 (InZn3)", "trapped_electrons": {"of_the_highest_filled_level": "In with 3 O has 21% (and gains 0.70 e), Zn with 3 O has 18% (and gains 0.40 e)", "closest_of_those_metals": "In–Zn at 2.59 Å, against 3.30 in the perfect film"}, "film's_change": {"furthest_move": "Zn by 0.50 Å", "bonds_broken": "1 In–O and 1 Zn–O"}, "atoms_within_3.5_Å_xyz": "Zn 0.84 0.03 1.15; In -0.73 -1.42 -0.30; Zn -0.93 1.97 0.71; Zn 0.35 0.98 -2.15; O -1.21 1.73 -1.21; O 0.75 1.96 1.66; O 2.78 0.59 0.74; O 0.29 -0.85 2.80; O 1.85 -0.24 -2.29; O -0.54 -1.89 -2.41; O 1.41 2.57 -1.20; O -2.86 -1.52 -0.40; Ga 2.16 2.48 0.49; Zn 3.19 -0.46 -0.88; O 1.62 -2.92 -0.76; O -1.08 -3.17 0.98", "formation_energy_eV": {"r²SCAN": 2.89, "HSE06": 2.66, "DD-PBE0": 2.73, "HISS": 2.95, "HSE06, relaxed": 2.66}}], "level_(+2/0)_from_the_conduction_edge_eV": {"r²SCAN": 0.29, "HSE06": -0.03, "DD-PBE0": -0.49, "HISS": -0.35, "HSE06, relaxed": -0.05}, "methods_agree_on_its_sign": false, "notes": ["The defect was undone at 44 minima of charge +2, and gains of up to 0.17 eV were added back at 1 of all 490."], "run_times": ["rough r²SCAN relaxations of a search, in our DFT code, 111 runs (153 to 154 atoms): 81 to 1,952 s each on 4 vCPUs (AMD EPYC, Intel Xeon).", "relaxations with a learned potential, and not DFT, 2 runs (153 atoms): 58 to 62 s each on one shared H100.", "anneals by molecular dynamics, and relaxations with a learned potential, and not DFT, 2 runs (153 atoms): 327 to 333 s each on one shared H100.", "r²SCAN single points at the search's sites, with the search for lower states, in our DFT code, 6 runs (153 atoms): 1,306 to 3,933 s each on 8 vCPUs (AMD EPYC, Intel Xeon).", "r²SCAN relaxation and single point, in our DFT code, 7 runs (153 atoms): 133 to 387 s each on 8 vCPUs (AMD EPYC, Intel Xeon).", "single points in HSE06, DD-PBE0, HISS, with the search for lower states, in our DFT code, 7 runs (153 atoms): 35 to 59 s each on one H100.", "HSE06 relaxation and single point, in our DFT code, 2 runs (153 atoms): 27 to 28 s each on one H100.", "r²SCAN relaxation and single point, in our DFT code (154 atoms): 11 s on one H200.", "single points in HSE06, DD-PBE0, HISS, with the search for lower states, in our DFT code (154 atoms): 50 s on one H200.", "HSE06 relaxation and single point, in our DFT code (154 atoms): 19 s on one H200.", "single points in r²SCAN, HSE06, DD-PBE0, HISS, with the search for lower states, in our DFT code (154 atoms): 94 s on one H200.", "single points in HSE06, with the search for lower states, in our DFT code (154 atoms): 34 s on one H200.", "single points in HSE06, DD-PBE0, HISS, with the search for lower states, in our DFT code, 10 runs (153 atoms): 603 to 2,179 s each on 16 vCPUs (AMD EPYC, Intel Xeon).", "HSE06 relaxation and single point, in our DFT code, 5 runs (153 atoms): 388 to 819 s each on 16 vCPUs (AMD EPYC, Intel Xeon).", "the whole cell's rough r²SCAN force constants, by finite differences, in our DFT code, 9 runs (153 atoms): 5,446 to 12,007 s each on 4 vCPUs (AMD EPYC, Intel Xeon).", "the whole cell's rough r²SCAN force constants, by finite differences, in our DFT code, 6 runs (153 atoms): 111 to 144 s each on one H100.", "r²SCAN saddle search and single point, in our DFT code, 10 runs (153 atoms): 158 to 712 s each on 8 vCPUs (AMD EPYC, Intel Xeon).", "HSE06 saddle search and single point, in our DFT code, 5 runs (153 atoms): 834 to 1,841 s each on 16 vCPUs (Intel Xeon).", "HSE06 saddle search and single point, in our DFT code, 5 runs (153 atoms): 28 to 43 s each on one H100.", "the molecule O₂ in each method, in our DFT code (2 atoms): 270 s on 8 vCPUs (AMD EPYC)."]}